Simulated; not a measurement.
{"formula": "C14H12Ag2N2O4", "space_group": "C2/c", "property": "relaxed structure and formation energy", "method": {"name": "r²SCAN+rVV10", "program": "dft", "known_error": "On molecular and organic crystals with hydrogen in our tests, none with a Hubbard U, it put 14 formation energies 0.1 eV per atom below their measured enthalpies, and made volumes 5% too small, on average. Its competing phases and elements may have used any of our builds. Put on one zero, their energies agreed within 0.13 meV per atom in nine of ten, but about one magnetic run in fifty ended in another state."}, "notes": ["The hull is built from a list of measured and predicted phases of these elements, in the same method. Most of those were relaxed by a learned potential and then loosely by DFT, which in a few left the potential's cell as it was.", "In our tests the cohesive energies of 22 transition metals missed by 0.4 eV per atom on average, and a compound carries its elements' errors in proportion.", "The formation energy leaves out zero-point energy, which matters with so much hydrogen.", "An organic compound can lie far above the hull and still keep, since its bonds change only over high barriers.", "The groups are judged by their atoms' distances, and leave out bonds to metals.", "A label such as C1 counts that element's sites, in the structure's order.", "The formation energy is relative to fcc Ag, graphite, O₂ molecules, N₂ molecules and H₂ molecules.", "Our list of phases has no other structure of this formula, so none was compared.", "r²SCAN+rVV10 puts Cu's and Ag's filled d levels too high, so such a compound's gap is typically 0.6 to 1.1 eV too narrow, and can close."], "values": {"formation_energy_eV_per_atom": -0.216, "energy_above_hull_meV_per_atom": 231, "cohesive_energy_eV_per_atom": 5.02, "band_gap_eV": 2.11, "gap_is_direct": true, "least_direct_gap_eV": 2.11, "density_g_per_cm3": 2.46, "volume_Å3_per_atom": 9.69, "magnetic_order": "none", "covalent_groups_of_non_metals_per_formula_unit": {"C6H8N2": 1, "C8H4O4": 1}, "dimensions_of_bonding": 2, "is_polar": false, "nearest_neighbours_Å": {"C–H": 1.08, "C–O": 1.26, "C–N": 1.33, "C–C": 1.38, "Ag–O": 2.21}, "neighbours": {"Ag": "2 O at 2.21 and 2.22 Å, 2 N at 2.41 and 3.04 Å and 2 Ag at 2.87 and 3.05 Å [AgO₂N₂, with angles of 87 to 158°; 2 more N at 3.54 to 3.61 Å]", "C1": "1 N at 1.33 Å and 2 C at 1.41 and 1.49 Å", "C2": "1 H at 1.08 Å, 1 N at 1.34 Å and 1 C at 1.38 Å (N–C–C 121°)", "C3": "3 H at 1.09 Å and 1 C at 1.49 Å", "C4 and C6": "1 H at 1.08 Å and 2 C at 1.39 Å (C–C–C 120 to 121°)", "C5": "3 C (1 at 1.39, 1 at 1.40 and 1 at 1.50 Å)", "C7": "2 O at 1.26 Å (126° apart) and 1 C at 1.50 Å", "O1 and O2": "1 C at 1.26 Å and 1 Ag at 2.21 to 2.22 Å (C–O–Ag 121 to 124°)", "N": "2 C at 1.33 and 1.34 Å (118° apart) and 2 Ag at 2.41 and 3.04 Å", "H1, H2, H3, H4, H5 and H6": "1 C at 1.08 to 1.09 Å"}, "shortest_distances_of_other_pairs_Å": {"Ag–C": 3.05}, "lowest_mixture_of_other_formulas": [{"formula": "C", "share_of_atoms": 0.397}, {"formula": "(NH4)2CO3·H2O", "space_group": "Pnma", "share_of_atoms": 0.25, "formation_energy_eV_per_atom": -0.855, "structure_is_from": "OQMD"}, {"formula": "NH3·H2O", "space_group": "Pbca", "share_of_atoms": 0.206, "formation_energy_eV_per_atom": -0.675}, {"formula": "H2O", "space_group": "R-3", "share_of_atoms": 0.088, "formation_energy_eV_per_atom": -1.067, "structure_is_from": "the Materials Project"}, {"formula": "Ag", "share_of_atoms": 0.059}], "energy_above_that_mixture_meV_per_atom": 231}, "structure": {"cell": {"a": 8.989, "b": 21.737, "c": 7.011, "beta": 105.81}, "sites": [["Ag", "8f", 0.1764, 0.2266, 0.3059], ["C", "8f", 0.0291, 0.1621, 0.8544], ["C", "8f", 0.0295, 0.2676, 0.8519], ["C", "8f", 0.06, 0.103, 0.9645], ["C", "8f", 0.0731, 0.4629, 0.8166], ["C", "8f", 0.0739, 0.4259, 0.3169], ["C", "8f", 0.1455, 0.4818, 0.3832], ["C", "8f", 0.1579, 0.367, 0.3852], ["O", "8f", 0.1594, 0.3275, 0.2538], ["O", "8f", 0.2235, 0.3619, 0.5681], ["N", "8f", 0.0581, 0.2148, 0.9549], ["H", "8f", 0.0463, 0.0762, 0.5586], ["H", "8f", 0.0543, 0.3098, 0.9363], ["H", "8f", 0.109, 0.1108, 0.1228], ["H", "8f", 0.1294, 0.4196, 0.867], ["H", "8f", 0.1406, 0.0753, 0.9084], ["H", "8f", 0.2583, 0.481, 0.49]], "relaxed_in": "r²SCAN+rVV10", "before_relaxation": {"source": "a measured one from the Crystallography Open Database", "space_group": "C2/c", "cell": {"a": 9.346, "b": 21.924, "c": 7.057, "beta": 106.11}, "sites": [["Ag", "8f", 0.1804, 0.2255, 0.3023], ["C", "8f", 0.029, 0.1603, 0.8529], ["C", "8f", 0.0291, 0.2648, 0.8498], ["C", "8f", 0.0599, 0.1022, 0.9663], ["C", "8f", 0.0712, 0.4669, 0.8143], ["C", "8f", 0.0718, 0.4228, 0.3146], ["C", "8f", 0.1419, 0.4783, 0.3781], ["C", "8f", 0.1548, 0.3643, 0.3826], ["O", "8f", 0.1552, 0.3253, 0.253], ["O", "8f", 0.22, 0.3602, 0.5648], ["N", "8f", 0.0593, 0.2127, 0.9547], ["H", "8f", 0.0316, 0.0804, 0.5487], ["H", "8f", 0.0487, 0.3019, 0.9158], ["H", "8f", 0.1041, 0.111, 0.1033], ["H", "8f", 0.119, 0.4302, 0.8576], ["H", "8f", 0.1271, 0.0777, 0.9174], ["H", "8f", 0.2373, 0.4785, 0.4644]]}}, "measured": ["Measured at an unlisted temperature: a = 9.346 Å, b = 21.924 Å, c = 7.057 Å and β = 106.11° (Wang et al., CrystEngComm, 2014; COD 7215456). The relaxed volume is 5.1% smaller. In the measured cell, the relaxed fractional coordinates put every atom but H within 0.09 Å of its measured place, and every H within 0.26 Å. A measured place of H is often rough, above all where it was found with X-rays, which hardly see H and put it too near the atom that it is bonded to."], "notes_on_the_results": {"notes": ["DFT reaches this structure both by itself and after a learned potential has taken the relaxation's first steps. No distortion of lower symmetry was looked for, except any that an order of spins or orbitals brings, so the crystal may be unstable against one.", "Its volume ends 5% smaller than in the measured structure from which it began. The calculation leaves out thermal and zero-point expansion.", "Through its 2 O and 2 N, Ag shares an edge with 1 Ag. That count leaves out C.", "The strongest bonds, judged by their lengths, form layers, and the shortest contact between those is H–H at 2.23 Å. Between atoms other than H it is C–C at 3.27 Å.", "No moments survive from a start with parallel spins.", "The band gap is direct, at the zone-boundary point k = (0.5, 0.5, −0.5). Here k is in the reciprocal axes of the conventional cell."]}, "run_times": {"relaxation_and_ground_state": ["The learned potential PET-MAD, first guess at the structure, which DFT may not use (68 atoms): 42 s on 4 vCPUs (AMD EPYC).", "r²SCAN+rVV10 single point, 2 runs (68 atoms, spin-polarised): 15 s (15 k-points) and 17 s (20 k-points) on 16 vCPUs (AMD EPYC).", "r²SCAN+rVV10 relaxation, 5 runs (68 atoms): from 11 s (20 k-points, 2 steps) to 31 s (15 k-points, 15 steps) on 16 vCPUs (AMD EPYC), summing to 1.8 min.", "r²SCAN+rVV10 single point with band energies, 2 runs (68 atoms, 20 k-points): 21 s (bands at 45 k-points) and 25 s (bands at 59 k-points) on 16 vCPUs (AMD EPYC).", "Together these used 52 vCPU-minutes."]}}